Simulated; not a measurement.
{"formula": "LiBaBS3", "space_group": "P2_1/c", "property": "band gap", "method": {"name": "HSE06, without phonons or spin–orbit coupling, but for the values that name the coupling", "program": "dft", "known_error": "In our tests on 150 semiconductors to which it gave 1 to 4 eV, HSE06 missed the measured gap by 0.3 eV on average, and was up to about 1 eV too narrow in ionic ones."}, "notes": ["Coordinates of k are in the reciprocal axes of the conventional cell."], "structure": {"cell": {"a": 7.616, "b": 8.716, "c": 8.715, "beta": 116.16}, "sites": [["Li", "4e", 0.1146, 0.075, 0.2072], ["Ba", "4e", 0.3139, 0.6315, 0.1894], ["B", "4e", 0.2283, 0.1586, 0.9203], ["S", "4e", 0.0138, 0.1556, 0.7112], ["S", "4e", 0.2857, 0.5158, 0.5475], ["S", "4e", 0.3825, 0.1721, 0.4896]], "relaxed_in": "r²SCAN", "starting_structure": "a measured one from the Crystallography Open Database"}, "values": {"band_gap_eV": 3.09, "gap_type": "direct", "valence_top_at": "zone-boundary point k = (0.5, 0, 0)", "conduction_bottom_at": "zone-boundary point k = (0.5, 0, 0)", "least_direct_gap_eV": 3.09, "band_gap_with_spin_orbit_eV": 3.09}, "ground_state": {"method": "r²SCAN", "program": "dft", "energy_above_hull_meV_per_atom": 0, "band_gap_eV": 2.48, "magnetic_order": "none"}, "notes_on_the_results": {"notes": ["Spin–orbit coupling doesn't change the gap in r²SCAN on this structure, and so is taken not to change HSE06's."]}, "run_times": {"this_property": ["HSE06 single point with band energies (24 atoms, 3×3×3 k-mesh, bands at 5 k-points): 25 s on 32 vCPUs (AMD EPYC).", "r²SCAN+SOC single point with band energies (24 atoms, 20 k-points, with a search for the band edges over many further k-points): 25 s on 16 vCPUs (AMD EPYC).", "Together these used 20 vCPU-minutes.", "Of these, the runs added for a study of the band edges with spin–orbit coupling (methods run: r²SCAN+SOC) used 6.7 vCPU-minutes.", "A calculation may also rest on runs that weren't added for it."]}}